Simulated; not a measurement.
{"subject": "Diffusion of Ag in place of Si, with one Si vacancy, along the coincidence interface of tetragonal MoSi2(110) with Ti-terminated TiN(111)", "series": ["Vacancies, alone or with a guest, diffusing along the coincidence interface of tetragonal MoSi2(110) with Ti-terminated TiN(111), in which the moving element changes", "Diffusion of Ag in place of Si, with one Si vacancy, along interfaces of MoSi2 (C11b), in which the liner or cap changes"], "method": "Plane-wave PAW r²SCAN, at a cutoff of 510 eV, with no spin–orbit coupling, zero-point energy, tunnelling or entropy. The periodic cell has 135 sites and one defect, 9.0 Å from its images. Its size is fixed, as are the atoms at its second interface, 13.6 Å away through the MoSi2 and 9.6 Å on the other side. The perfect crystal's cell has 81 sites, and meshes that are about as dense. The perfect crystal's lowest form was also relaxed in r²SCAN in a cell of 432 sites. That changes its lowest energy by -0.69 eV in r²SCAN, -0.64 eV in PBEsol and -0.64 eV in RPBE, and the segregation energies count from there. The perfect crystal's barriers are still the smaller cell's. A learned potential proposed the defect's forms and the hops between them, some of several atoms at once, from 4.5 Å into the MoSi2, where heights are negative, to 1.0 Å beyond the interface. The guest wasn't tried on the sites of the TiN or inside that, where it may lie lower. An optimiser of ours then relaxed on r²SCAN's forces the forms that might be lowest, and the forms and saddles of the lowest routes, aiming at 0.03 eV/Å, on 6 k-points and with a Gaussian smearing of 0.25 eV. Those runs had no spin. It passed by those of the host's hops that the potential, corrected by the case's DFT results, put about 0.3 eV or more under their route's top. Hops in which atoms pass from site to site in a ring round the cell, or that take an antisite about half its width from the rest of the defect, were left out. Each relaxed hop was traced from end to end, in steps that move no atom by more than about 1 Å, so a short one may have no points but its ends and its top. No frequencies were calculated. Each energy is a single point on 35 k-points, with a search for lower electronic states, extrapolated from a smearing of 0.15 eV. There the program solves a few k-points and interpolates to the rest, and the search's trials take a coarser mesh. The other methods are such single points on r²SCAN's deciding structures, on 35 k-points, scaled to their own volume of MoSi2: PBEsol (480 eV, lengths × 0.9978) and RPBE (480 eV, lengths × 1.0101). Lengths, charges and moments are r²SCAN's. A route is a chain of hops that carries Ag on without end, at least partly along the named direction, and its migration barrier is its highest point over that defect's lowest form. A guest and its vacancy or extra atom travel together, within about half the cell's width, so routes on which they part are left out. Of the host's atoms only Si was sent from site to site, so forms and routes with antisites weren't sought, though any that turned up count. They could raise or lower the barrier. Each migration barrier counts from the lowest state in its own cell, so where the interface binds the mover it can have a higher one than the crystal and still carry more.", "known_errors": "In random cases without a gap, a second search, twice as hard and on another potential, changed the easiest direction's value by 0.03 eV on average (2% of the mean value), and by over 0.1 eV in 4 of 32, and the other direction's by 0.02 eV on average (1% of the mean value), and by over 0.1 eV in 3 of 32. In tests, mostly of metals' grain boundaries, a new search in a cell of about twice the area changed the easiest direction's value by 0.15 eV on average (8% of the mean value), and by over 0.1 eV in 7 of 12, and the other direction's by 0.13 eV on average (6% of the mean value), and by over 0.1 eV in 3 of 11. One ordered boundary or interface at 0 K isn't a real one, which is more disordered and has many routes. In MoSi2 and WSi2 a defect's energy can converge slowly with the cell's size. So a weak binding's sign may differ at a lower coverage. ", "lab_check": "This sort missed its lab check, of activation energies along wires' interfaces. Differences between liners or caps were off by 0.39 eV, or 128% of their measured size. Real liners and caps are often amorphous, and ours are crystals.", "clean_interface": {"method": "r²SCAN", "surface_cells_of_wire_and_partner": [4, 9], "angle_between_their_shortest_lattice_vectors_deg": 0.1, "wire_strain_percent": 0, "partner_principal_strains_percent": [0.9, 0.6], "wire_thickness_A": 13.6, "partner_thickness_A": 9.6, "wire_atoms_in_a_full_layer": 12, "wire_atoms_added_at_the_interface": 0, "wires_outer_layers": [{"atoms": 12, "spacing_from_the_partners_first_layer_A": 2.34}], "pairs_across_the_interface": {"Mo-N": {"shortest_A": 3.6}, "Mo-Ti": {"shortest_A": 2.52, "within_3.77_A": {"pairs_per_nm2": 24.0, "mean_A": 3.26}}, "Si-N": {"shortest_A": 3.49}, "Si-Ti": {"shortest_A": 2.47, "within_3.25_A": {"pairs_per_nm2": 19.8, "mean_A": 2.66}}}, "work_of_separation_J_m2": 4.33, "work_of_parting_one_layer_within_the_wire_J_m2": 3.93, "found_by": "learned potentials' searches over translations and the number of the wire's formula units, with the lowest forms relaxed in r²SCAN. The orientation and termination were chosen, and the interface was kept sharp."}, "in_the_perfect_crystal": [{"defect": "Ag in place of Si, with one Si vacancy", "searched": {"PET-MAD": {"starts": 42, "forms": 11, "paths": 15}, "r²SCAN": {"forms": 2, "paths": 2}}, "forms": [{"form": "A", "Ag": {"neighbours_A": {"Si": [2.54, 2.54, 2.7, 2.71, 3.01, 3.01], "Mo": [2.65, 2.66, 2.77, 2.77, 2.91]}, "next_atom_beyond_those_A": 3.32, "Voronoi_volume_A3": 15.9, "from_the_nearest_Si_site_A": 0.26, "Bader_charge_e": -0.29}, "emptiest_Si_site_before_it_was_emptied": {"neighbours_A": {"Si": [2.58, 2.63, 2.63, 2.63, 2.63, 3.2, 3.2, 3.2, 3.2], "Mo": [2.6, 2.6, 2.6, 2.6, 2.62]}, "next_atom_beyond_those_A": 4.11, "Voronoi_volume_A3": 13.4}, "nearest_atom_to_that_site_now_A": 2.37, "Ag_to_that_A": 2.37, "over_the_lowest_form_eV": {"r²SCAN": 0.0}}, {"form": "B", "Ag": {"neighbours_A": {"Si": [2.57, 2.57, 2.58, 2.66, 2.66], "Mo": [2.69, 2.7, 2.7, 2.78, 2.78]}, "next_atom_beyond_those_A": 3.19, "Voronoi_volume_A3": 14.4, "from_the_nearest_Si_site_A": 0.13, "Bader_charge_e": -0.39}, "emptiest_Si_site_before_it_was_emptied": {"neighbours_A": {"Si": [2.58, 2.63, 2.63, 2.63, 2.63, 3.2, 3.2, 3.2, 3.2], "Mo": [2.6, 2.6, 2.6, 2.6, 2.62]}, "next_atom_beyond_those_A": 4.11, "Voronoi_volume_A3": 13.4}, "nearest_atom_to_that_site_now_A": 2.47, "Ag_to_that_A": 3.08, "over_the_lowest_form_eV": {"r²SCAN": 0.51}}], "main_hops": [{"hop": 1, "between_forms": ["A", "A"], "atoms_that_move_A": [["Ag", 2.12]], "Ag_at_the_top": {"neighbours_A": {"Mo": [2.55, 2.56, 2.94, 2.94], "Si": [2.55, 2.55, 2.74, 2.74, 3.03, 3.08]}, "next_atom_beyond_those_A": 3.49, "Voronoi_volume_A3": 16.9, "Bader_charge_e": -0.22}, "top_over_its_two_ends_eV": {"r²SCAN": [0.09, 0.09]}, "top_over_the_lowest_form_eV": {"r²SCAN": 0.09}}, {"hop": 2, "between_forms": ["A", "B"], "atoms_that_move_A": [["Si", 2.6]], "Si_at_the_top": {"neighbours_A": {"Mo": [2.38, 2.46, 2.85], "Si": [2.48, 2.61, 2.81], "Ag": [2.57]}, "next_atom_beyond_those_A": 3.07, "Voronoi_volume_A3": 16.4, "Bader_charge_e": 0.07}, "top_over_its_two_ends_eV": {"r²SCAN": [0.91, 0.39]}, "top_over_the_lowest_form_eV": {"r²SCAN": 0.91}}], "lowest_route_in_any_direction": {"hops_in_a_repeat": 10, "repeat_A": 4.53, "highest_hop": 2}}], "at_the_interface": [{"defect": "Ag in place of Si, with one Si vacancy", "searched": {"PET-MAD": {"starts": 178, "forms": 144, "paths": 222}, "r²SCAN": {"forms": 32, "paths": 19, "further_tops_looked_at": 12}}, "forms": [{"form": "A", "Ag": {"height_A": -0.98, "neighbours_A": {"Mo": [2.63, 2.63, 2.87, 2.93], "Ti": [2.67, 2.69, 3.18], "Si": [2.67, 2.69, 2.71, 3.09]}, "next_atom_beyond_those_A": 3.41, "Voronoi_volume_A3": 16.3, "from_the_nearest_Si_site_A": 0.14, "Bader_charge_e": -0.71}, "emptiest_Si_site_before_it_was_emptied": {"height_A": -1.41, "neighbours_A": {"Mo": [2.44, 2.6, 2.64, 2.64], "Si": [2.45, 2.56, 2.56, 2.57, 3.03, 3.03], "Ti": [2.47]}, "next_atom_beyond_those_A": 3.97, "Voronoi_volume_A3": 12.9}, "nearest_atom_to_that_site_now_A": 2.29, "Ag_to_that_A": 2.45, "over_the_lowest_form_eV": {"r²SCAN": 0.0}}, {"form": "B", "Ag": {"height_A": -0.98, "neighbours_A": {"Mo": [2.64, 2.64, 2.86, 2.9], "Ti": [2.67, 2.69, 3.16], "Si": [2.67, 2.69, 2.71, 3.12]}, "next_atom_beyond_those_A": 3.33, "Voronoi_volume_A3": 16.3, "from_the_nearest_Si_site_A": 0.17, "Bader_charge_e": -0.67}, "emptiest_Si_site_before_it_was_emptied": {"height_A": -1.39, "neighbours_A": {"Mo": [2.46, 2.58, 2.62, 2.62], "Si": [2.46, 2.59, 2.59, 2.6, 3.04, 3.04], "Ti": [2.47]}, "next_atom_beyond_those_A": 3.96, "Voronoi_volume_A3": 13.1}, "nearest_atom_to_that_site_now_A": 2.31, "Ag_to_that_A": 2.47, "over_the_lowest_form_eV": {"r²SCAN": 0.07}}, {"form": "C", "Ag": {"height_A": -0.93, "neighbours_A": {"Ti": [2.64, 2.69, 3.27], "Mo": [2.65, 2.72, 2.75, 2.85], "Si": [2.69, 2.75, 2.83, 2.86, 3.12]}, "next_atom_beyond_those_A": 3.39, "Voronoi_volume_A3": 15.5, "from_the_nearest_Si_site_A": 0.32, "Bader_charge_e": -0.65}, "emptiest_Si_site_before_it_was_emptied": {"height_A": -1.41, "neighbours_A": {"Mo": [2.44, 2.6, 2.64, 2.64], "Si": [2.45, 2.56, 2.56, 2.57, 3.03, 3.03], "Ti": [2.47]}, "next_atom_beyond_those_A": 3.97, "Voronoi_volume_A3": 12.9}, "nearest_atom_to_that_site_now_A": 2.19, "Ag_to_that_A": 4.52, "over_the_lowest_form_eV": {"r²SCAN": 0.09}}, {"form": "D", "Ag": {"height_A": -0.95, "neighbours_A": {"Si": [2.66, 2.66, 2.69, 2.76], "Ti": [2.67, 2.67], "Mo": [2.67, 2.69, 2.75, 2.89]}, "next_atom_beyond_those_A": 3.28, "Voronoi_volume_A3": 15.1, "from_the_nearest_Si_site_A": 0.15, "Bader_charge_e": -0.62}, "emptiest_Si_site_before_it_was_emptied": {"height_A": -1.08, "neighbours_A": {"Mo": [2.57, 2.62, 2.64, 2.66], "Si": [2.59, 2.6, 2.68, 2.69], "Ti": [2.7, 2.71]}, "next_atom_beyond_those_A": 3.24, "Voronoi_volume_A3": 14.2}, "nearest_atom_to_that_site_now_A": 2.49, "Ag_to_that_A": 4.52, "over_the_lowest_form_eV": {"r²SCAN": 1.1}}, {"form": "E", "Ag": {"height_A": -0.95, "neighbours_A": {"Si": [2.64, 2.64, 2.67, 2.78, 3.32, 3.35], "Ti": [2.66, 2.67, 3.35, 3.37], "Mo": [2.7, 2.71, 2.76, 2.88], "N": [3.36]}, "next_atom_beyond_those_A": 3.99, "Voronoi_volume_A3": 15.1, "from_the_nearest_Si_site_A": 0.18, "Bader_charge_e": -0.61}, "emptiest_Si_site_before_it_was_emptied": {"height_A": -3.41, "neighbours_A": {"Mo": [2.56, 2.6, 2.61, 2.62, 2.62], "Si": [2.6, 2.62, 2.62, 2.63, 2.68, 3.04, 3.21, 3.22, 3.26]}, "next_atom_beyond_those_A": 4.0, "Voronoi_volume_A3": 13.4}, "nearest_atom_to_that_site_now_A": 2.52, "Ag_to_that_A": 4.29, "over_the_lowest_form_eV": {"r²SCAN": 1.41}}, {"form": "F", "Ag": {"height_A": -1.19, "neighbours_A": {"Ti": [2.47], "Si": [2.57, 2.59, 2.64, 2.65, 3.1, 3.18], "Mo": [2.68, 2.72, 2.73, 2.79]}, "next_atom_beyond_those_A": 3.72, "Voronoi_volume_A3": 14.6, "from_the_nearest_Si_site_A": 0.23, "Bader_charge_e": -0.49}, "emptiest_Si_site_before_it_was_emptied": {"height_A": -1.06, "neighbours_A": {"Si": [2.56, 2.6, 2.69, 2.7], "Mo": [2.56, 2.61, 2.68, 2.69], "Ti": [2.68, 2.69]}, "next_atom_beyond_those_A": 3.26, "Voronoi_volume_A3": 14.1}, "nearest_atom_to_that_site_now_A": 2.33, "Ag_to_that_A": 4.37, "over_the_lowest_form_eV": {"r²SCAN": 1.47}}], "main_hops": [{"hop": 1, "between_forms": ["F", "B"], "atoms_that_move_A": [["Si", 2.42], ["Ag", 2.32]], "Ag_at_the_top": {"height_A": -1.15, "neighbours_A": {"Ti": [2.49], "Mo": [2.54, 2.62, 2.82, 3.09], "Si": [2.6, 2.73, 2.8, 2.86]}, "next_atom_beyond_those_A": 3.21, "Voronoi_volume_A3": 16.2, "Bader_charge_e": -0.55}, "top_over_its_two_ends_eV": {"r²SCAN": [0.39, 1.79]}, "top_over_the_lowest_form_eV": {"r²SCAN": 1.85}}, {"hop": 2, "between_forms": ["one that isn't listed", "one that isn't listed"], "atoms_that_move_A": [["Si", 2.76]], "Si_at_the_top": {"height_A": -2.06, "neighbours_A": {"Mo": [2.34, 2.37, 2.61], "Si": [2.45, 2.48, 2.67, 2.87]}, "next_atom_beyond_those_A": 3.05, "Voronoi_volume_A3": 15.9, "Bader_charge_e": 0.03}, "top_over_the_lowest_form_eV": {"r²SCAN": 2.0}}, {"hop": 3, "between_forms": ["one that isn't listed", "one that isn't listed"], "atoms_that_move_A": [["Si", 2.54]], "Si_at_the_top": {"height_A": -3.1, "neighbours_A": {"Mo": [2.37, 2.37, 2.82], "Si": [2.46, 2.52, 2.77, 2.87]}, "next_atom_beyond_those_A": 3.06, "Voronoi_volume_A3": 16.5, "Bader_charge_e": 0.03}, "top_over_the_lowest_form_eV": {"r²SCAN": 2.03}}, {"hop": 4, "between_forms": ["E", "one that isn't listed"], "atoms_that_move_A": [["Si", 2.56]], "Si_at_the_top": {"height_A": -3.07, "neighbours_A": {"Mo": [2.37, 2.38, 2.71, 2.91], "Si": [2.47, 2.48, 2.83, 2.84]}, "next_atom_beyond_those_A": 3.34, "Voronoi_volume_A3": 16.3, "Bader_charge_e": 0.04}, "top_over_the_lowest_form_eV": {"r²SCAN": 2.07}}, {"hop": 5, "between_forms": ["D", "E"], "atoms_that_move_A": [["Si", 2.68]], "Si_at_the_top": {"height_A": -2.03, "neighbours_A": {"Mo": [2.38, 2.39, 2.62], "Si": [2.42, 2.48, 2.65, 2.91]}, "next_atom_beyond_those_A": 3.19, "Voronoi_volume_A3": 16.2, "Bader_charge_e": 0.01}, "top_over_its_two_ends_eV": {"r²SCAN": [0.97, 0.66]}, "top_over_the_lowest_form_eV": {"r²SCAN": 2.08}}], "lowest_route_along_[-111]": {"hops_in_a_repeat": 30, "repeat_A": {"[-111]": 4.54, "the normal to [-111]": 7.84}, "highest_hop": 5, "migration_barrier_eV": {"r²SCAN": 2.08, "PBEsol": 2.05, "RPBE": 1.94}}, "lowest_route_along_the_normal_to_[-111]": {"hops_in_a_repeat": 30, "repeat_A": {"[-111]": 4.54, "the normal to [-111]": 7.84}, "highest_hop": 5, "migration_barrier_eV": {"r²SCAN": 2.08, "PBEsol": 2.05, "RPBE": 1.94}}}], "result": {"along [-111]": {"migration_barrier_eV": {"r²SCAN": 2.08, "PBEsol": 2.05, "RPBE": 1.94}}, "along the normal to [-111]": {"migration_barrier_eV": {"r²SCAN": 2.08, "PBEsol": 2.05, "RPBE": 1.94}}, "segregation_energy_eV_negative_if_bound": {"r²SCAN": -1.57, "PBEsol": -1.45, "RPBE": -1.36}, "easiest_top_over_the_lowest_state_in_the_perfect_crystal_eV": {"r²SCAN": 0.51, "PBEsol": 0.6, "RPBE": 0.58}, "with_the_segregation_energy_counted": {"about": "That difference plus the segregation energy is the change in the activation energy of the flux that this defect carries, while it's dilute and in equilibrium with the perfect crystal. A strongly bound one soon fills its sites, and then gains less. Another defect may carry more."}, "log10_rates": {"about": "The common logarithm of (kT/h) exp(−E/kT), per second, with that migration barrier as E. The prefactor is assumed, and entropies and correlation are left out, so it may be off by a few powers of ten. It's for a defect that is already there.", "at_100_C": {"easiest direction": {"r²SCAN": -15.2, "PBEsol": -14.8, "RPBE": -13.3, "spread": 1.9}}, "at_400_C": {"easiest direction": {"r²SCAN": -2.4, "PBEsol": -2.2, "RPBE": -1.4, "spread": 1.0}}}}, "structures": {"of": "Ag in place of Si, with one Si vacancy, at the interface, relaxed in r²SCAN", "cell_A": [[9.0347, 0.0, 0.0], [4.4959, 7.8367, 0.0], [1.122, 0.6498, 23.1592]], "interface_at_z_A": 11.58, "symbols": "Mo Mo Mo Mo N N N N N N N N N Ti Ti Ti Ti Ti Ti Ti Ti Ti Si Si Si Si Si Si Si Si Mo Mo Mo Mo Mo Mo Mo Mo Mo Mo Mo Mo Mo Mo Mo Mo Mo Mo Mo Mo Ti Ti Ti Ti Ti Ti Ti Ti Ti N N N N N N N N N Ti Ti Ti Ti Ti Ti Ti Ti Ti N N N N N N N N N Ti Ti Ti Ti Ti Ti Ti Ti Ti Si Si Si Si Si Si Si Si Si Si Si Si Si Si Si Si Si Si Si Si Si Si Si Si Si Si Si Si Si Si Si Si Si Si Si Si Si Si Ag", "lowest_form_A": [[6.08, 7.78, 22.3], [10.6, 7.78, 22.23], [3.84, 3.87, 22.32], [8.34, 3.87, 22.3], [10.6, 6.02, 18.74], [7.62, 0.83, 18.73], [9.1, 3.43, 18.81], [4.58, 6.04, 18.8], [1.58, 0.82, 18.81], [3.08, 3.43, 18.8], [7.6, 6.05, 18.8], [4.58, 0.82, 18.74], [6.09, 3.43, 18.8], [9.11, 5.2, 19.95], [10.59, 7.78, 19.71], [7.58, 2.53, 19.94], [12.1, 5.19, 19.9], [13.57, 7.78, 19.94], [10.6, 2.55, 20.03], [6.1, 5.18, 20.01], [7.62, 7.78, 19.95], [4.6, 2.54, 19.9], [3.79, 1.31, 22.15], [10.63, 2.57, 22.5], [8.43, 1.29, 22.16], [6.06, 2.59, 22.18], [6.07, 5.16, 22.48], [12.87, 6.44, 22.18], [10.64, 5.1, 22.15], [8.3, 6.46, 22.19], [6.11, 5.17, 1.38], [10.6, 5.17, 1.34], [3.84, 1.24, 1.34], [8.35, 1.24, 1.38], [7.23, 3.2, 3.62], [2.71, 3.2, 3.64], [9.47, 7.11, 3.61], [4.96, 7.11, 3.62], [8.37, 1.23, 5.88], [3.85, 1.22, 5.88], [10.6, 5.14, 5.88], [6.09, 5.15, 5.89], [4.94, 7.08, 8.12], [9.46, 7.08, 8.11], [2.74, 3.19, 8.12], [7.23, 3.18, 8.16], [6.11, 5.04, 10.44], [10.6, 5.24, 10.39], [3.99, 1.18, 10.38], [8.21, 1.18, 10.39], [4.6, 2.6, 12.7], [6.09, 5.2, 12.95], [7.62, 7.79, 12.76], [7.6, 2.59, 12.74], [9.08, 5.16, 12.69], [10.59, 7.8, 12.67], [10.61, 2.61, 12.59], [12.14, 5.16, 12.71], [13.58, 7.8, 12.79], [6.1, 1.71, 13.86], [7.6, 4.31, 13.94], [9.11, 6.91, 13.86], [9.12, 1.71, 13.86], [10.61, 4.3, 13.85], [12.09, 6.91, 13.87], [3.07, 1.71, 13.85], [4.58, 4.31, 13.94], [6.09, 6.95, 13.92], [4.61, 0.83, 15.05], [6.09, 3.41, 15.12], [7.62, 6.08, 15.13], [7.59, 0.83, 15.06], [9.11, 3.43, 15.08], [10.6, 6.05, 15.03], [1.58, 0.84, 15.08], [3.08, 3.43, 15.06], [4.56, 6.07, 15.13], [10.6, 7.79, 16.3], [7.62, 2.57, 16.33], [9.11, 5.16, 16.33], [13.62, 7.81, 16.34], [10.61, 2.57, 16.33], [12.1, 5.16, 16.33], [7.58, 7.8, 16.33], [4.57, 2.57, 16.33], [6.09, 5.18, 16.37], [9.08, 6.9, 17.54], [6.1, 1.71, 17.54], [7.59, 4.3, 17.62], [12.12, 6.91, 17.54], [9.1, 1.68, 17.58], [10.61, 4.31, 17.57], [6.08, 6.91, 17.63], [3.09, 1.69, 17.57], [4.59, 4.31, 17.61], [8.36, 6.48, 1.31], [6.08, 7.77, 1.36], [3.83, 6.47, 1.36], [10.59, 7.77, 1.3], [6.1, 2.55, 1.36], [3.82, 3.85, 1.42], [1.6, 2.56, 1.43], [8.35, 3.86, 1.36], [9.49, 4.51, 3.63], [7.21, 5.8, 3.65], [4.98, 4.51, 3.66], [11.72, 5.8, 3.63], [7.24, 0.59, 3.65], [4.96, 1.88, 3.63], [2.73, 0.58, 3.63], [9.48, 1.88, 3.65], [10.62, 2.53, 5.92], [8.35, 3.84, 5.93], [6.11, 2.55, 5.91], [3.83, 3.83, 5.94], [12.88, 6.46, 5.91], [10.59, 7.75, 5.88], [8.35, 6.45, 5.89], [6.08, 7.75, 5.92], [2.72, 0.59, 8.2], [9.51, 1.86, 8.28], [7.26, 0.59, 8.1], [4.97, 1.88, 8.17], [4.96, 4.48, 8.24], [11.74, 5.78, 8.17], [9.51, 4.46, 8.21], [7.2, 5.79, 8.23], [8.32, 6.46, 10.45], [12.92, 6.44, 10.47], [10.62, 7.75, 10.17], [6.11, 2.51, 10.46], [12.64, 3.7, 10.51], [8.55, 3.67, 10.48], [6.08, 7.97, 10.6]], "top_of_the_easiest_route_A": [[6.08, 7.78, 22.3], [10.6, 7.78, 22.23], [3.84, 3.87, 22.32], [8.34, 3.87, 22.3], [10.6, 6.02, 18.74], [7.62, 0.83, 18.73], [9.1, 3.43, 18.81], [4.58, 6.04, 18.8], [1.58, 0.82, 18.81], [3.08, 3.43, 18.8], [7.6, 6.05, 18.8], [4.58, 0.82, 18.74], [6.09, 3.43, 18.8], [9.11, 5.2, 19.95], [10.59, 7.78, 19.71], [7.58, 2.53, 19.94], [12.1, 5.19, 19.9], [13.57, 7.78, 19.94], [10.6, 2.55, 20.03], [6.1, 5.18, 20.01], [7.62, 7.78, 19.95], [4.6, 2.54, 19.9], [3.79, 1.31, 22.15], [10.63, 2.57, 22.5], [8.43, 1.29, 22.16], [6.06, 2.59, 22.18], [6.07, 5.16, 22.48], [12.87, 6.44, 22.18], [10.64, 5.1, 22.15], [8.3, 6.46, 22.19], [6.1, 5.18, 1.37], [10.6, 5.17, 1.33], [3.84, 1.24, 1.32], [8.34, 1.24, 1.37], [7.22, 3.2, 3.6], [2.71, 3.19, 3.61], [9.46, 7.12, 3.59], [4.95, 7.12, 3.62], [8.35, 1.24, 5.86], [3.84, 1.24, 5.85], [10.57, 5.13, 5.81], [6.09, 5.14, 5.87], [5.03, 7.15, 8.11], [9.42, 7.13, 8.07], [2.72, 3.16, 8.12], [7.22, 3.17, 8.16], [5.89, 5.04, 10.39], [10.57, 5.04, 10.42], [3.81, 1.27, 10.4], [8.33, 1.22, 10.38], [4.62, 2.6, 12.72], [6.11, 5.21, 12.92], [7.57, 7.84, 12.81], [7.59, 2.57, 12.76], [9.12, 5.12, 12.81], [10.57, 7.82, 12.65], [10.64, 2.57, 12.64], [12.14, 5.17, 12.7], [13.61, 7.8, 12.76], [6.1, 1.71, 13.88], [7.6, 4.3, 13.94], [9.1, 6.92, 13.86], [9.12, 1.7, 13.89], [10.64, 4.3, 13.89], [12.1, 6.92, 13.82], [3.09, 1.72, 13.9], [4.59, 4.32, 13.93], [6.08, 6.94, 13.94], [4.61, 0.82, 15.06], [6.1, 3.42, 15.12], [7.62, 6.06, 15.14], [7.6, 0.81, 15.05], [9.1, 3.43, 15.1], [10.62, 6.07, 15.05], [1.58, 0.83, 15.1], [3.09, 3.44, 15.08], [4.57, 6.07, 15.12], [10.6, 7.79, 16.31], [7.62, 2.57, 16.34], [9.11, 5.16, 16.34], [13.62, 7.8, 16.34], [10.62, 2.56, 16.34], [12.11, 5.16, 16.34], [7.58, 7.8, 16.34], [4.58, 2.57, 16.34], [6.09, 5.18, 16.37], [9.08, 6.9, 17.54], [6.1, 1.71, 17.54], [7.59, 4.3, 17.64], [12.12, 6.91, 17.54], [9.1, 1.68, 17.59], [10.61, 4.31, 17.58], [6.08, 6.91, 17.63], [3.09, 1.69, 17.58], [4.59, 4.31, 17.61], [8.35, 6.48, 1.3], [6.08, 7.77, 1.36], [3.82, 6.47, 1.35], [10.59, 7.77, 1.3], [6.1, 2.55, 1.35], [3.82, 3.85, 1.41], [1.6, 2.57, 1.42], [8.35, 3.86, 1.35], [9.48, 4.52, 3.63], [7.21, 5.81, 3.63], [4.97, 4.51, 3.65], [11.72, 5.81, 3.62], [7.22, 0.58, 3.64], [4.96, 1.88, 3.62], [2.73, 0.59, 3.62], [9.47, 1.88, 3.64], [10.62, 2.55, 5.89], [8.34, 3.84, 5.9], [6.1, 2.54, 5.89], [3.79, 3.87, 5.91], [12.84, 6.45, 5.98], [10.6, 7.72, 5.91], [8.35, 6.46, 5.87], [6.08, 7.76, 5.87], [2.74, 0.57, 8.18], [9.46, 1.88, 8.08], [7.27, 0.49, 8.11], [4.97, 1.86, 8.17], [4.96, 4.47, 8.09], [12.61, 5.93, 9.55], [9.53, 4.56, 8.15], [7.22, 5.78, 8.19], [6.01, 7.75, 10.54], [10.64, 7.6, 10.15], [6.1, 2.45, 10.47], [3.69, 3.74, 10.56], [10.56, 2.47, 10.15], [8.35, 3.76, 10.5], [8.28, 6.43, 10.64]]}, "run_times": ["search for forms and paths on the learned potential PET-MAD (134 atoms): 1,232 s on 16 vCPUs (AMD EPYC).", "r²SCAN relaxations of forms, paths and saddles in the DFT code, 16 runs (134 atoms): 11 to 204 s each on one H100.", "force constants on the learned potential PET-MAD, from which DFT's optimiser starts, 10 runs (134 atoms): 68 to 329 s each on 8 vCPUs (AMD EPYC, Intel Xeon).", "search for forms and paths on the learned potential PET-MAD, 17 runs (80 to 134 atoms): 3 to 360 s each on 8 vCPUs (AMD EPYC, Intel Xeon).", "r²SCAN single point, with a search for lower electronic states, in the DFT code, 13 runs (134 to 432 atoms): 37 to 104 s each on one H100.", "PBEsol stresses of the perfect crystal, for its lattice, in the DFT code (3 atoms): 20 s on 16 vCPUs (AMD EPYC).", "PBEsol single point, with a search for lower electronic states, in the DFT code, 5 runs (134 to 432 atoms): 21 to 28 s each on one H100.", "RPBE stresses of the perfect crystal, for its lattice, in the DFT code (3 atoms): 19 s on 16 vCPUs (AMD EPYC).", "RPBE single point, with a search for lower electronic states, in the DFT code, 5 runs (134 to 432 atoms): 22 to 31 s each on one H100.", "r²SCAN single point, with a search for lower electronic states, in the DFT code (135 atoms): 41 s on one H200.", "PBEsol single point, with a search for lower electronic states, in the DFT code (135 atoms): 19 s on one H200.", "RPBE single point, with a search for lower electronic states, in the DFT code (135 atoms): 23 s on one H200.", "r²SCAN relaxations of forms, paths and saddles in the DFT code, 3 runs (80 atoms): 237 to 698 s each on 8 vCPUs (AMD EPYC 9755).", "r²SCAN single point, with a search for lower electronic states, in the DFT code, 7 runs (80 to 81 atoms): 231 to 617 s each on 8 vCPUs (AMD EPYC, AMD EPYC 9755).", "PBEsol single point, with a search for lower electronic states, in the DFT code, 5 runs (80 to 81 atoms): 135 to 272 s each on 8 vCPUs (AMD EPYC, AMD EPYC 9755).", "RPBE single point, with a search for lower electronic states, in the DFT code, 5 runs (80 to 81 atoms): 134 to 243 s each on 8 vCPUs (AMD EPYC, AMD EPYC 9755).", "r²SCAN relaxation (80 atoms): 89 s on 8 vCPUs (AMD EPYC 9755).", "rev-vdW-DF2 stresses of the perfect crystal, for its lattice, in the DFT code (3 atoms): 36 s on 16 vCPUs (Intel Xeon).", "rev-vdW-DF2 single point, with a search for lower electronic states, in the DFT code, 2 runs (80 to 81 atoms): 155 to 227 s each on 8 vCPUs (AMD EPYC 9755, Intel Xeon).", "r²SCAN relaxation (431 atoms): 18 s on one H100.", "rev-vdW-DF2 single point, with a search for lower electronic states, in the DFT code, 2 runs (431 to 432 atoms): 26 to 33 s each on one H100."]}